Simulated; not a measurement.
{"formula": "CaGeN2", "space_group": "I-42d", "property": "phonon spectrum", "method": {"name": "harmonic phonons by finite displacements in r²SCAN", "program": "Our DFT code for the forces and phonopy 4.13 for the interpolation, with our own scripts for the force constants and sums", "known_error": "In our tests of r²SCAN, 11 of 136 crystals with a measured structure had an imaginary mode, and in 7 crystals whose lowest mode was at 20i to 73i cm⁻¹, VASP's lay within 9 cm⁻¹ of it."}, "notes": ["The force constants are from frozen waves at 7 distinct wavevectors, on a superlattice that is at least 10 Å across.", "The LO–TO splitting is from Born charges and ε∞ found by perturbation theory in our DFT code with r²SCAN.", "The optical frequencies at Γ are without the shift of the longitudinal modes.", "The zone's boundary is listed only where a wave doubles the cell.", "The dispersion's lines are in the reciprocal axes of the conventional cell, and run from Γ up to the wave that doubles the primitive cell. A point with * is interpolated, which is least sure for the lowest branches, and can make a real mode imaginary. At ζ = 0 the longitudinal modes have their shift for that direction.", "A negative frequency is an imaginary one.", "Wavevectors q are in the reciprocal axes of the conventional cell.", "The remaining notes are on the crystal's structure and ground state.", "A real form can lie above another if it is made at high pressure or temperature. DFT can also misrank two forms, as r²SCAN puts rutile above anatase, and hcp Co above bcc.", "The gap in r²SCAN is typically 20 to 30% too narrow, by our tests."], "caution": "Some of these results are doubtful; see the notes after them.", "values": {"has_imaginary_modes": true, "most_imaginary_frequency_cm-1": -39, "most_imaginary_at": "q = (0, 0, 1)", "highest_frequency_cm-1": 822, "optical_frequencies_at_gamma_cm-1": [145, 189, 239, 239, 262, 262, 287, 287, 303, 303, 304, 330, 355, 541, 559, 559, 623, 703, 752, 752, 785], "highest_longitudinal_frequency_at_gamma_cm-1": 822, "frequencies_at_zone_boundary_cm-1": {"q = (0, 0, 1)": [-39, -39, 104, 104, 189, 189, 207, 207, 211, 211, 295, 295, 365, 365, 431, 431, 577, 577, 610, 610, 730, 730, 788, 788], "q = (1/2, 0, 1/2)": [35, 87, 126, 153, 167, 188, 233, 247, 251, 263, 291, 307, 334, 352, 357, 382, 525, 582, 602, 639, 717, 745, 794, 796], "q = (1/2, 1/2, 0)": [76, 76, 144, 144, 189, 189, 208, 208, 259, 259, 307, 307, 310, 310, 396, 396, 541, 541, 635, 635, 719, 719, 798, 798]}, "dispersion_cm-1": {"(ζ, 0, 0)": {"ζ = 0": [0, 0, 0, 145, 189, 239, 253, 262, 262, 287, 290, 303, 304, 323, 330, 355, 541, 559, 623, 669, 703, 752, 785, 822], "ζ = 1/4*": [25, 67, 125, 137, 157, 230, 241, 251, 266, 278, 281, 300, 316, 330, 344, 369, 535, 559, 619, 667, 703, 750, 787, 817], "ζ = 1/2": [30, 106, 109, 141, 190, 197, 215, 243, 246, 252, 287, 313, 328, 328, 385, 391, 532, 562, 613, 657, 708, 744, 792, 804], "ζ = 3/4*": [51, 85, 100, 102, 174, 180, 197, 220, 220, 255, 302, 310, 333, 354, 418, 419, 550, 571, 610, 636, 720, 735, 792, 793], "ζ = 1": [-39, -39, 104, 104, 189, 189, 207, 207, 211, 211, 295, 295, 365, 365, 431, 431, 577, 577, 610, 610, 730, 730, 788, 788]}, "(ζ, ζ, 0)": {"ζ = 0": [0, 0, 0, 145, 189, 239, 253, 262, 262, 287, 290, 303, 304, 323, 330, 355, 541, 559, 623, 669, 703, 752, 785, 822], "ζ = 1/8*": [51, 55, 70, 142, 172, 239, 245, 259, 262, 278, 292, 297, 310, 325, 332, 370, 538, 559, 621, 668, 704, 749, 786, 819], "ζ = 1/4*": [85, 105, 107, 136, 166, 221, 223, 232, 257, 280, 291, 302, 306, 325, 359, 389, 532, 558, 618, 663, 706, 741, 788, 812], "ζ = 3/8*": [76, 100, 134, 147, 183, 186, 214, 226, 238, 275, 296, 309, 310, 317, 383, 398, 532, 552, 622, 651, 711, 730, 792, 805], "ζ = 1/2": [76, 76, 144, 144, 189, 189, 208, 208, 259, 259, 307, 307, 310, 310, 396, 396, 541, 541, 635, 635, 719, 719, 798, 798]}, "(0, 0, ζ)": {"ζ = 0": [0, 0, 0, 189, 202, 239, 239, 262, 262, 287, 287, 303, 303, 304, 330, 473, 541, 559, 559, 623, 752, 752, 774, 785], "ζ = 1/4*": [51, 51, 58, 168, 194, 215, 215, 255, 255, 293, 293, 295, 317, 317, 351, 464, 547, 565, 565, 618, 750, 750, 776, 786], "ζ = 1/2": [87, 87, 110, 131, 174, 174, 174, 241, 241, 275, 295, 295, 341, 341, 387, 450, 557, 582, 582, 606, 743, 743, 780, 788], "ζ = 3/4*": [57, 57, 104, 125, 170, 170, 175, 223, 223, 246, 296, 296, 358, 358, 415, 439, 567, 590, 601, 601, 734, 734, 785, 789], "ζ = 1": [-39, -39, 104, 104, 189, 189, 207, 207, 211, 211, 295, 295, 365, 365, 431, 431, 577, 577, 610, 610, 730, 730, 788, 788]}}, "density_of_states": {"bin_width_cm-1": 50, "percent_of_modes": [2, 6, 7, 10, 10, 10, 13, 7, 2, 0, 4, 4, 7, 1, 8, 7, 2], "percent_imaginary": "<0.1"}, "mean_frequency_cm-1": null, "zero_point_energy_meV_per_atom": null, "vibrational_entropy_J_per_K_mol_atoms": null, "isochoric_heat_capacity_J_per_K_mol_atoms": null}, "structure": {"cell": {"a": 5.419, "c": 7.157}, "sites": [["Ca", "4a", 0, 0, 0], ["Ge", "4b", 0, 0, 0.5], ["N", "8d", 0.3295, 0.25, 0.125]], "relaxed_in": "r²SCAN", "starting_structure": "a calculated one from the Materials Project"}, "ground_state": {"method": "r²SCAN", "program": "our DFT code", "energy_above_hull_meV_per_atom": 7, "magnetic_order": "none"}, "notes_on_the_results": {"notes": ["There are imaginary modes at 1 of the 7 wavevectors that were calculated. The lowest calculated mode is 39i cm⁻¹ at the zone-boundary point q = (0, 0, 1). It has 45% of its kinetic energy on N, 42% on Ca and 12% on Ge. N moves furthest. So the crystal would distort at 0 K, unless zero-point motion prevents it. Heat can make such a structure stable, which harmonic phonons can't show.", "The sums over the modes don't count as values, since they need every mode to be real. With every imaginary mode taken as a real one of the same size, the sums over the zone give a mean frequency of 382 cm⁻¹, a zero-point energy of 71.0 meV per atom, and at 298 K an entropy of 19.2 and a heat capacity of 18.4 J/(K·mol of atoms). The lowest gap in the spectrum runs from 473 to 525 cm⁻¹.", "The remaining notes are on the crystal's structure and ground state.", "The crystal lies 7 meV per atom above another structure of this formula, one from our own calculations in space group Pca2_1."]}, "run_times": {"this_property": ["Our DFT code, r²SCAN single point, 9 runs (8 atoms, 256 k-points): 12 to 24 s each on 4 vCPUs (AMD EPYC), summing to 3.0 min.", "Our DFT code, r²SCAN single point, 36 runs: from 10 s (16 atoms, 128 k-points) to 28 s (32 atoms, 64 k-points) on 16 vCPUs (AMD EPYC), summing to 9.7 min.", "Our DFT code, r²SCAN DFPT permittivity and Born charges with their ground state (8 atoms, 5×5×5 k-mesh, further k-points of its own for the field's response): 20 s on 4 vCPUs (AMD EPYC).", "phonopy, phonon spectrum and thermal properties from given force constants (8 atoms): 4 s on 4 vCPUs (AMD EPYC).", "phonopy, phonon density of states from given force constants (8 atoms): 3 s on 4 vCPUs (AMD EPYC).", "phonopy, phonon dispersion from given force constants (8 atoms): 2 s on 4 vCPUs (AMD EPYC).", "Together these used 2.8 vCPU-hours."]}}